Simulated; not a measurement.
{"formula": "C9H5F3Hg", "space_group": "P2_12_12_1", "property": "relaxed structure and formation energy", "method": {"name": "r²SCAN+rVV10", "program": "dft", "known_error": "On molecular and organic crystals with hydrogen in our tests, none with a Hubbard U, it put 14 formation energies 0.1 eV per atom below their measured enthalpies, and made volumes 5% too small, on average. Its competing phases and elements may have used any of our builds. Put on one zero, their energies agreed within 0.13 meV per atom in nine of ten, but about one magnetic run in fifty ended in another state."}, "notes": ["The values with spin–orbit coupling rest on a further run, with no atom moved. All the others leave it out.", "The hull is built from a list of measured and predicted phases of these elements, in the same method. Most of those were relaxed by a learned potential and then loosely by DFT, which in a few left the potential's cell as it was.", "The formation energy leaves out zero-point energy, which matters with so much hydrogen.", "The cohesive energy is relative to free atoms, and not to free molecules.", "An organic compound can lie far above the hull and still keep, since its bonds change only over high barriers.", "The groups are judged by their atoms' distances, and leave out bonds to metals.", "A label such as C1 counts that element's sites, in the structure's order.", "Our list of phases has no other structure of this formula, so none was compared.", "In a crystal of molecules, the gap in r²SCAN+rVV10 was typically 35 to 45% narrower than by G₀W₀ in our tests.", "With spin–orbit coupling a gap in r²SCAN+rVV10 is usually too narrow, so it needn't be nearer the real one than the gap without."], "caution": "Some of these results are doubtful; see the notes after them.", "structure": {"cell": {"a": 5.667, "b": 8.291, "c": 17.924}, "sites": [["Hg", "4a", 0.2187, 0.2584, 0.1183], ["C", "4a", 0.0204, 0.8615, 0.5621], ["C", "4a", 0.0496, 0.8598, 0.3209], ["C", "4a", 0.0704, 0.8289, 0.2445], ["C", "4a", 0.0728, 0.0121, 0.7391], ["C", "4a", 0.1242, 0.4581, 0.9602], ["C", "4a", 0.0943, 0.9791, 0.815], ["C", "4a", 0.2184, 0.9568, 0.3557], ["C", "4a", 0.2094, 0.4164, 0.4789], ["C", "4a", 0.2418, 0.1073, 0.7038], ["H", "4a", -0.0341, 0.9024, 0.8422], ["H", "4a", 0.0586, 0.254, 0.2839], ["H", "4a", 0.0757, 0.464, 0.792], ["H", "4a", 0.2055, 0.9826, 0.4148], ["H", "4a", 0.2268, 0.1326, 0.6447], ["F", "4a", 0.0156, 0.9707, 0.0192], ["F", "4a", 0.2156, 0.2952, 0.4289], ["F", "4a", 0.2476, 0.6497, 0.0465]], "relaxed_in": "r²SCAN+rVV10", "before_relaxation": {"source": "a measured one from the Crystallography Open Database", "space_group": "P2_12_12_1", "cell": {"a": 5.846, "b": 8.413, "c": 18.249}, "sites": [["Hg", "4a", 0.223, 0.2456, 0.1217], ["C", "4a", 0.0239, 0.8726, 0.5686], ["C", "4a", 0.043, 0.8472, 0.3218], ["C", "4a", 0.0781, 0.812, 0.2483], ["C", "4a", 0.0816, 0.0241, 0.7458], ["C", "4a", 0.1175, 0.4602, 0.9556], ["C", "4a", 0.1172, 0.9904, 0.8195], ["C", "4a", 0.1997, 0.947, 0.3575], ["C", "4a", 0.2082, 0.4245, 0.478], ["C", "4a", 0.237, 0.1238, 0.711], ["H", "4a", 0.0128, 0.9226, 0.8443], ["H", "4a", 0.0251, 0.2434, 0.2766], ["H", "4a", 0.0449, 0.4804, 0.78], ["H", "4a", 0.1797, 0.9714, 0.408], ["H", "4a", 0.2164, 0.1483, 0.6606], ["F", "4a", 0.0017, 0.9834, 0.0164], ["F", "4a", 0.2021, 0.298, 0.4338], ["F", "4a", 0.2459, 0.6368, 0.0444]]}}, "values": {"formation_energy_eV_per_atom": -0.186, "energy_above_hull_meV_per_atom": 409, "cohesive_energy_eV_per_atom": 4.88, "band_gap_eV": 3.88, "gap_is_direct": false, "least_direct_gap_eV": 4.01, "density_g_per_cm3": 2.92, "volume_Å3_per_atom": 11.7, "magnetic_order": "none", "formation_energy_with_spin_orbit_eV_per_atom": -0.189, "band_gap_with_spin_orbit_eV": 3.78, "least_direct_gap_with_spin_orbit_eV": 3.91, "covalent_groups_of_non_metals_per_formula_unit": {"C3F3": 1, "C6H5": 1}, "dimensions_of_bonding": 0, "is_polar": false, "nearest_neighbours_Å": {"C–H": 1.08, "C–C": 1.21, "C–F": 1.35, "Hg–C": 2.05}, "neighbours": {"Hg": "2 C at 2.05 Å (175° apart) [2 more C at 3.01 Å]", "C1": "1 C at 1.21 Å and 1 Hg at 2.05 Å (C–C–Hg 166°)", "C2": "2 C at 1.40 Å (119° apart) and 1 Hg at 2.05 Å", "C3, C4, C6, C7 and C9": "1 H at 1.08 to 1.09 Å and 2 C at 1.39 to 1.40 Å (C–C–C 120°)", "C5": "2 C at 1.21 and 1.44 Å (173° apart)", "C8": "3 F at 1.35 Å and 1 C at 1.44 Å", "H1, H2, H3, H4 and H5": "1 C at 1.08 to 1.09 Å", "F1, F2 and F3": "1 C at 1.35 Å"}, "lowest_mixture_of_other_formulas": [{"formula": "C", "share_of_atoms": 0.472}, {"formula": "HF", "space_group": "Cmc2_1", "share_of_atoms": 0.333, "formation_energy_eV_per_atom": -1.678, "structure_is_from": "our own calculations"}, {"formula": "CH4", "space_group": "I-43m", "share_of_atoms": 0.139, "formation_energy_eV_per_atom": -0.258, "structure_is_from": "the Materials Project"}, {"formula": "Hg", "share_of_atoms": 0.056}], "energy_above_that_mixture_meV_per_atom": 409}, "measured": ["Measured at 120 K: a = 5.846 Å, b = 8.413 Å and c = 18.249 Å (Brisdon et al., Organometallics, 2005; COD 4075962). The relaxed volume is 6.2% smaller. In the measured cell, the relaxed fractional coordinates put every atom but H within 0.20 Å of its measured place, and every H within 0.33 Å. A measured place of H is often rough, above all where it was found with X-rays, which hardly see H and put it too near the atom that it is bonded to."], "notes_on_the_results": {"notes": ["DFT reaches this structure both by itself and after a learned potential has taken the relaxation's first steps. No distortion of lower symmetry was looked for, except any that an order of spins or orbitals brings, so the crystal may be unstable against one.", "Its volume ends 6% smaller than in the measured structure from which it began. The calculation leaves out thermal and zero-point expansion.", "The strongest bonds, judged by their lengths, form separate HgC₉H₅F₃ groups, and the shortest contact between those is H–F at 2.39 Å. Between atoms other than H it is F–F at 2.92 Å.", "The formation energy is relative to solid Hg, graphite, H₂ molecules and F₂ molecules.", "No moments survive from a start with parallel spins.", "The band gap is indirect, from the zone-boundary point k = (0.5, 0.5, 0) to the zone-boundary point k = (0, 0.5, 0). The least direct gap lies at a point near k = (0, 0.42, 0). Here k is in the reciprocal axes of the conventional cell.", "Its band edges weren't searched for again with spin–orbit coupling, so its gap with that may be too wide."]}, "run_times": {"relaxation_and_ground_state": ["The learned potential PET-MAD, first guess at the structure, which DFT may not use (72 atoms): 41 s on 4 vCPUs (Intel Xeon).", "r²SCAN+rVV10 single point, 3 runs (72 atoms): from 15 s (8 k-points) to 32 s (12 k-points, spin-polarised) on 16 vCPUs, summing to 63 s.", "r²SCAN+rVV10 relaxation, 4 runs (72 atoms): from 16 s (8 k-points, 3 steps) to 1.9 min (12 k-points, 12 steps) on 16 vCPUs (Intel Xeon), summing to 3.7 min.", "r²SCAN+rVV10 single point with band energies, 3 runs (72 atoms, 12 k-points): from 12 s (bands at 8 k-points) to 35 s (bands at 24 k-points) on 16 vCPUs, summing to 80 s.", "r²SCAN+rVV10+SOC single point with band energies (72 atoms, 8 k-points, bands at 13 k-points): 2.3 min on 16 vCPUs (Intel Xeon).", "Together these used 2.3 vCPU-hours."]}}